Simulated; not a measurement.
{"material": "ZrO2 with uncompensated vacancies on 4.69% of the O sites, stress-free", "wanted": "its permittivity, stiffness and piezoelectric constants", "series": ["ZrO2 with n uncompensated anion vacancies, in a cell of 32 formula units, stress-free: the number n changes", "Fluorite oxides with 3 uncompensated anion vacancies, in a cell of 32 formula units, stress-free: the host changes"], "method": "Plane-wave PAW DFT in our DFT code, at 0 K, in a neutral periodic cell of 32 formula units, Zr32O61, with a smooth cutoff centred at 570 eV (510 in HSE06). Structures were searched with the learned potential PET-MAD, and relaxed on the forces of r²SCAN+rVV10. Vacancies and guest anions are on the lowest sites that a search of each stress-free phase found. The search for the tetragonal phase leans against forms in which Hf and Zr lose their eighth bond, so such a form can lie lower. The cell's edges are relaxed and its angles held, but for the monoclinic one. Values in r²SCAN, PBEsol, LDA and HSE06 are each relaxed again in that functional, on its own lattice. Gaps are between the last filled and the first empty level on four k-points that include Γ, after a search for lower electronic states. Optical permittivities and Born charges are by perturbation theory, on k-points that our DFT code refines. The ions' harmonic response, the stiffness and the Berry phases are by finite differences on the k-point (¼, ¼, ¼), and in HSE06 on those four points.", "definitions": "Permittivities are relative and at fixed strain, stiffnesses are at fixed field, and piezoelectric constants are the proper ones. All are those of one domain, with no part from moving walls, hopping defects or a change of phase. Axes 1, 2 and 3 are x, y and z, which lie along or near each cell's a, b and c. In the polar phase a is the long axis, and c points along the polarisation as counted from the fluorite structure. The tetragonal phase has a cell like the fluorite's, and its fourfold axis is that of its largest shift, which is usually a. d33f is along c, with the plane across it clamped. A mean is a third of the trace. The effective polar frequency is that at which one vibration with all the Born charges' strength would give the ions' part of the permittivity. The shifts are means along axis 3, for a field or a strain along it, and linearity is tested only there. Coordinations are Hoppe's effective ones.", "known_errors": ["Mean errors of r²SCAN+rVV10 against measurements at room temperature, with marks that were set beforehand: monoclinic and polar fluorites' static permittivity, 17% on 4 values (mark 25%); bulk yttria-stabilised zirconia's static permittivity, 21% on 4 values (mark 20%) and 44% on 1 change with doping, which misses; doped tetragonal and cubic films' static permittivity, 41% on 6 values (mark 25%), which misses; yttria-stabilised zirconia's optical permittivity, 9% on 1 value (mark 10%).", "For HfO2 and its alloys alone, the sizes were off by these amounts: static permittivity −31 to +145% (8 values).", "For ZrO2 and its alloys alone, the sizes were off by these amounts: static permittivity −11 to +27% (6 values); optical permittivity +9% (1 value).", "Laboratories differ by up to about half on these permittivities. Stiffnesses, piezoelectric constants, strained films and uncompensated vacancies weren't checked against measurements.", "Against denser k-meshes, in one or two doped cells, the semilocal permittivities, stiffnesses and e33 moved by 0.2% at most, and the shears' e by under 2%, but the one k-point splits tetragonal HfO2's two equal principal values by up to 6%.", "In 16 polar cells VASP, along our DFT code's patterns of shifts, differed on average by 2.9% in the ions' part of ε33, 3.7% in e33 and 0.6% in C33.", "In 3 doped hafnias, the standard deviation between two or three quasi-random arrangements was 0 to 2% in the monoclinic phase's mean static permittivity, 1 to 5% in the polar one's, 18 to 39% in the tetragonal one's and 7 to 43% in e33.", "In 5 doped zirconias, the standard deviation between two or three quasi-random arrangements was 0 to 1% in the monoclinic phase's mean static permittivity, 1 to 10% in the polar one's, 2 to 7% in the tetragonal one's and 3 to 32% in e33."], "doubts": ["Some of these results are doubtful; see the notes after them."], "phases": {"polar orthorhombic (Pca2₁)": {"mean_static_permittivity": {"r²SCAN+rVV10": 25.0, "r²SCAN": 25.7, "PBEsol": 26.2, "LDA": 24.5, "HSE06": 24.6}, "static_permittivity_11_22_33": {"r²SCAN+rVV10": [22.0, 26.5, 26.4], "r²SCAN": [22.5, 27.5, 27.2], "PBEsol": [23.4, 28.3, 26.9], "LDA": [22.1, 26.4, 25.2], "HSE06": [21.4, 26.2, 26.2]}, "mean_optical_permittivity": {"r²SCAN+rVV10": 5.75, "r²SCAN": 5.73, "PBEsol": 6.38, "LDA": 6.4, "HSE06": 5.26}, "e33_C_per_m2": {"r²SCAN+rVV10": -2.24, "r²SCAN": -2.0, "PBEsol": -2.12, "LDA": -2.39, "HSE06": -1.87}, "e31_C_per_m2": {"r²SCAN+rVV10": -1.41, "r²SCAN": -1.59, "PBEsol": -1.28, "LDA": -1.05, "HSE06": -1.67}, "e32_C_per_m2": {"r²SCAN+rVV10": -1.81, "r²SCAN": -1.78, "PBEsol": -1.69, "LDA": -1.64, "HSE06": -1.7}, "e15_C_per_m2": {"r²SCAN+rVV10": -0.22, "r²SCAN": -0.25, "PBEsol": -0.22, "LDA": -0.17, "HSE06": -0.27}, "e24_C_per_m2": {"r²SCAN+rVV10": 0.69, "r²SCAN": 0.7, "PBEsol": 0.74, "LDA": 0.74, "HSE06": 0.63}, "d33_pm_per_V": {"r²SCAN+rVV10": -5.8, "r²SCAN": -4.6, "PBEsol": -5.8, "LDA": -7.3, "HSE06": -3.8}, "d31_pm_per_V": {"r²SCAN+rVV10": -1.0, "r²SCAN": -2.1, "PBEsol": -0.7, "LDA": 0.6, "HSE06": -2.8}, "d32_pm_per_V": {"r²SCAN+rVV10": -2.8, "r²SCAN": -2.7, "PBEsol": -2.7, "LDA": -2.5, "HSE06": -2.3}, "d15_pm_per_V": {"r²SCAN+rVV10": -2.4, "r²SCAN": -3.0, "PBEsol": -2.6, "LDA": -1.8, "HSE06": -3.2}, "d24_pm_per_V": {"r²SCAN+rVV10": 8.0, "r²SCAN": 8.3, "PBEsol": 9.2, "LDA": 8.6, "HSE06": 7.1}, "d33f_pm_per_V": {"r²SCAN+rVV10": -7.17, "r²SCAN": -6.17, "PBEsol": -7.02, "LDA": -7.97, "HSE06": -5.42}, "C11_C22_C33_GPa": {"r²SCAN+rVV10": [366, 360, 313], "r²SCAN": [350, 361, 325], "PBEsol": [355, 347, 302], "LDA": [384, 362, 300], "HSE06": [351, 378, 346]}, "C23_C13_C12_GPa": {"r²SCAN+rVV10": [112, 107, 149], "r²SCAN": [113, 102, 140], "PBEsol": [112, 109, 148], "LDA": [117, 122, 166], "HSE06": [119, 101, 138]}, "C44_C55_C66_GPa": {"r²SCAN+rVV10": [87, 90, 127], "r²SCAN": [85, 85, 122], "PBEsol": [81, 86, 121], "LDA": [86, 94, 131], "HSE06": [88, 84, 123]}, "Hill_bulk_and_shear_moduli_GPa": {"r²SCAN+rVV10": [196, 104], "r²SCAN": [193, 102], "PBEsol": [192, 99], "LDA": [204, 104], "HSE06": [198, 105]}, "gap_eV": {"r²SCAN+rVV10": 1.56, "r²SCAN": 1.54, "PBEsol": 1.25, "LDA": 1.22, "HSE06": 2.14}, "lattice_constants_A": {"r²SCAN+rVV10": [5.268, 5.064, 5.052], "r²SCAN": [5.281, 5.076, 5.07], "PBEsol": [5.254, 5.053, 5.038], "LDA": [5.212, 5.019, 4.996], "HSE06": [5.262, 5.06, 5.059]}, "what_explains_them_in_r²SCAN+rVV10": {"volume_per_cation_site_A3": 33.7, "density_g_per_cm3": 5.998, "by_element": {"Zr": {"coordination": 6.4, "bond_A": 2.142, "bader_charge_e": 2.57, "mean_born_charge_e": 5.25, "shift_against_O_pm_per_MV_per_cm": 0.87, "shift_against_O_pm_per_percent_of_strain": -1.58}, "O": {"coordination": 3.4, "bond_A": 2.141, "bader_charge_e": -1.35, "mean_born_charge_e": -2.75}}, "anions'_mean_polar_shift_A": 0.318, "vacancies'_and_guest_anions'_sites": [{"what": "anion vacancy", "bonded_sites": ["Zr", "Zr", "Zr", "Zr"], "nearest_vacancy_A": 3.5}, {"what": "anion vacancy", "bonded_sites": ["Zr", "Zr", "Zr", "Zr"], "nearest_vacancy_A": 3.5}, {"what": "anion vacancy", "bonded_sites": ["Zr", "Zr", "Zr", "Zr"], "nearest_vacancy_A": 5.7}], "effective_polar_frequency_per_cm": 315, "ions'_part_of_the_permittivity_33": {"linear": 20.8, "between fields of ±1 MV/cm": 20.8}, "with_the_ions_clamped": {"e33_C_per_m2": 0.67, "C33_GPa": 393}, "ions'_part_of_e33_C_per_m2": {"linear": -2.91, "between strains of ±0.5%": -2.92}}}, "tetragonal (P4₂/nmc)": {"mean_static_permittivity": {"r²SCAN+rVV10": 46.3, "r²SCAN": 52.3, "PBEsol": 50.3, "LDA": 40.7, "HSE06": 48.4}, "static_permittivity's_principal_values": {"r²SCAN+rVV10": [18.9, 57.7, 62.3], "r²SCAN": [18.7, 65.7, 72.5], "PBEsol": [20.4, 63.3, 67.3], "LDA": [20.9, 49.8, 51.5], "HSE06": [18.8, 60.4, 66.0]}, "mean_optical_permittivity": {"r²SCAN+rVV10": 5.87, "r²SCAN": 5.83, "PBEsol": 6.57, "LDA": 6.72, "HSE06": 5.38}, "Hill_bulk_and_shear_moduli_GPa": {"r²SCAN+rVV10": [194, 76]}, "gap_eV": {"r²SCAN+rVV10": 1.17, "r²SCAN": 1.19, "PBEsol": 0.85, "LDA": 0.71, "HSE06": 1.77}, "lattice_constants_A": {"r²SCAN+rVV10": [5.183, 5.074, 5.073], "r²SCAN": [5.206, 5.085, 5.084], "PBEsol": [5.158, 5.062, 5.061], "LDA": [5.096, 5.024, 5.023], "HSE06": [5.182, 5.067, 5.066]}, "share_of_Hf_and_Zr_with_eight_bonds_of_those_that_vacancies_allow": {"r²SCAN+rVV10": 1.0, "r²SCAN": 1.0, "PBEsol": 1.0, "LDA": 1.0, "HSE06": 1.0}, "what_explains_them_in_r²SCAN+rVV10": {"volume_per_cation_site_A3": 33.36, "density_g_per_cm3": 6.06, "by_element": {"Zr": {"coordination": 6.5, "bond_A": 2.157, "bader_charge_e": 2.59, "mean_born_charge_e": 5.31, "shift_against_O_pm_per_MV_per_cm": 2.08}, "O": {"coordination": 3.4, "bond_A": 2.156, "bader_charge_e": -1.36, "mean_born_charge_e": -2.78}}, "largest_shear_stress_that_the_held_shape_leaves_GPa": 0.3, "anions'_mean_tetragonal_shift_along_a_b_c_A": [0.26, 0.0, 0.0], "vacancies'_and_guest_anions'_sites": [{"what": "anion vacancy", "bonded_sites": ["Zr", "Zr", "Zr", "Zr"], "nearest_vacancy_A": 4.4}, {"what": "anion vacancy", "bonded_sites": ["Zr", "Zr", "Zr", "Zr"], "nearest_vacancy_A": 4.4}, {"what": "anion vacancy", "bonded_sites": ["Zr", "Zr", "Zr", "Zr"], "nearest_vacancy_A": 4.4}], "effective_polar_frequency_per_cm": 218, "ions'_part_of_the_permittivity_33": {"linear": 52.7, "between fields of ±1 MV/cm": 52.7}}}, "monoclinic (P2₁/c)": {"mean_static_permittivity": {"r²SCAN+rVV10": 20.2, "r²SCAN": 20.4, "PBEsol": 21.3, "LDA": 20.4, "HSE06": 19.3}, "static_permittivity's_principal_values": {"r²SCAN+rVV10": [16.3, 21.3, 23.0], "r²SCAN": [16.6, 21.4, 23.2], "PBEsol": [17.2, 22.4, 24.4], "LDA": [16.4, 21.4, 23.4], "HSE06": [16.1, 19.9, 21.8]}, "mean_optical_permittivity": {"r²SCAN+rVV10": 5.78, "r²SCAN": 5.73, "PBEsol": 6.48, "LDA": 6.55, "HSE06": 5.2}, "Hill_bulk_and_shear_moduli_GPa": {"r²SCAN+rVV10": [151, 89]}, "gap_eV": {"r²SCAN+rVV10": 0.9, "r²SCAN": 0.9, "PBEsol": 0.55, "LDA": 0.5, "HSE06": 1.5}, "lattice_constants_A": {"r²SCAN+rVV10": [5.261, 5.119, 5.237], "r²SCAN": [5.311, 5.148, 5.227], "PBEsol": [5.27, 5.118, 5.215], "LDA": [5.208, 5.073, 5.188], "HSE06": [5.31, 5.146, 5.196]}, "what_explains_them_in_r²SCAN+rVV10": {"angles_deg": [90.0, 90.0, 98.9], "volume_per_cation_site_A3": 34.83, "density_g_per_cm3": 5.803, "by_element": {"Zr": {"coordination": 6.4, "bond_A": 2.139, "bader_charge_e": 2.57, "mean_born_charge_e": 5.15, "shift_against_O_pm_per_MV_per_cm": 0.55}, "O": {"coordination": 3.4, "bond_A": 2.14, "bader_charge_e": -1.35, "mean_born_charge_e": -2.7}}, "largest_shear_stress_that_the_held_shape_leaves_GPa": 0.3, "vacancies'_and_guest_anions'_sites": [{"what": "anion vacancy", "bonded_sites": ["Zr", "Zr", "Zr", "Zr"], "nearest_vacancy_A": 4.3}, {"what": "anion vacancy", "bonded_sites": ["Zr", "Zr", "Zr"], "nearest_vacancy_A": 4.0}, {"what": "anion vacancy", "bonded_sites": ["Zr", "Zr", "Zr", "Zr"], "nearest_vacancy_A": 4.0}], "effective_polar_frequency_per_cm": 356, "ions'_part_of_the_permittivity_33": {"linear": 15.2, "between fields of ±1 MV/cm": 15.3}}}}, "changes": {"from": "ZrO2, stress-free", "the polar phase's mean static permittivity": {"r²SCAN+rVV10": 0.0, "r²SCAN": -0.1, "PBEsol": -0.2, "LDA": 0.0, "HSE06": -0.2, "methods_agree_on_the_sign": "too close to tell"}, "the polar phase's e33, in C/m²": {"r²SCAN+rVV10": -0.58, "r²SCAN": -0.52, "PBEsol": -0.56, "LDA": -0.61, "HSE06": -0.46, "methods_agree_on_the_sign": "yes"}, "the polar phase's d33 with its plane clamped, in pm/V": {"r²SCAN+rVV10": -2.74, "r²SCAN": -2.27, "PBEsol": -2.73, "LDA": -3.21, "HSE06": -1.86, "methods_agree_on_the_sign": "yes"}, "the tetragonal phase's mean static permittivity": {"r²SCAN+rVV10": -2.4, "r²SCAN": -4.5, "PBEsol": -1.2, "LDA": 0.5, "HSE06": -3.9, "methods_agree_on_the_sign": "no"}, "the monoclinic phase's mean static permittivity": {"r²SCAN+rVV10": 0.4, "r²SCAN": 0.3, "PBEsol": 0.7, "LDA": 0.9, "HSE06": 0.1, "methods_agree_on_the_sign": "too close to tell"}}, "r²SCAN+rVV10_structure_of_the_polar_phase": {"cell_A": [[10.536, 0.0, 0.0], [0.0, 10.129, 0.0], [0.0, 0.0, 10.104]], "fractional_positions": {"Zr": "0.9826 0.9927 0.9967; 0.9835 0.9905 0.5017; 0.0180 0.7553 0.7469; 0.0160 0.7588 0.2495; 0.9839 0.4903 0.0004; 0.9840 0.4898 0.4990; 0.0151 0.2571 0.7503; 0.0154 0.2587 0.2493; 0.7614 0.9892 0.7523; 0.7664 0.9925 0.2513; 0.7350 0.7597 0.9995; 0.7352 0.7594 0.5043; 0.7658 0.4908 0.7496; 0.7654 0.4933 0.2506; 0.7337 0.2599 0.0008; 0.7352 0.2576 0.5002; 0.4854 0.9916 0.0027; 0.4834 0.9942 0.4991; 0.5170 0.7576 0.7498; 0.5159 0.7605 0.2506; 0.4846 0.4930 0.9998; 0.4851 0.4921 0.5002; 0.5163 0.2587 0.7518; 0.5155 0.2606 0.2495; 0.2668 0.9913 0.7513; 0.2659 0.9922 0.2479; 0.2316 0.7563 0.9986; 0.2349 0.7588 0.4975; 0.2666 0.4890 0.7489; 0.2658 0.4916 0.2506; 0.2344 0.2583 0.0008; 0.2342 0.2584 0.4986", "O": "0.8788 0.8537 0.6323; 0.8684 0.8547 0.3736; 0.8835 0.8538 0.1157; 0.9343 0.5906 0.8191; 0.8157 0.5857 0.5659; 0.9352 0.5886 0.3159; 0.8134 0.5888 0.0654; 0.8678 0.3548 0.8741; 0.8830 0.3533 0.6247; 0.8672 0.3548 0.3746; 0.8826 0.3566 0.1247; 0.9340 0.0843 0.8134; 0.8130 0.0847 0.5613; 0.9362 0.0876 0.3160; 0.8153 0.0911 0.0693; 0.6188 0.8967 0.8669; 0.6184 0.8955 0.3821; 0.6314 0.8972 0.1250; 0.6899 0.6649 0.8137; 0.5662 0.6644 0.5660; 0.6846 0.6637 0.3122; 0.5600 0.6686 0.0597; 0.6178 0.3973 0.8748; 0.6329 0.3943 0.6245; 0.6173 0.3946 0.3751; 0.6321 0.3982 0.1247; 0.6851 0.1641 0.8178; 0.5670 0.1582 0.5704; 0.6845 0.1614 0.3161; 0.5643 0.1650 0.0662; 0.3668 0.8556 0.8816; 0.3880 0.8573 0.6241; 0.3672 0.8534 0.3657; 0.4368 0.5850 0.8140; 0.3157 0.5894 0.5657; 0.4355 0.5891 0.3163; 0.3168 0.5922 0.0699; 0.3669 0.3546 0.8752; 0.3837 0.3546 0.6238; 0.3673 0.3569 0.3749; 0.3820 0.3561 0.1244; 0.4333 0.0889 0.8150; 0.3128 0.0882 0.5664; 0.4352 0.0909 0.3169; 0.3158 0.0855 0.0654; 0.1105 0.8904 0.8736; 0.1348 0.8936 0.6239; 0.1168 0.8955 0.3744; 0.1376 0.8919 0.1240; 0.1872 0.6596 0.8144; 0.0653 0.6617 0.5633; 0.1837 0.6614 0.3171; 0.0643 0.6592 0.0679; 0.1172 0.3935 0.8742; 0.1329 0.3934 0.6241; 0.1167 0.3952 0.3739; 0.1335 0.3952 0.1242; 0.1832 0.1586 0.8180; 0.0643 0.1606 0.5657; 0.1862 0.1648 0.3140; 0.0646 0.1629 0.0652"}}, "notes_on_the_results": {"doubts": ["In PBEsol and LDA the monoclinic phase's gap is under 0.6 eV, where a functional's error in the gap can weigh heavily on the responses."]}, "run_times": ["one phase's search with PET-MAD, and its r²SCAN+rVV10 relaxations in our DFT code, 3 runs (96 atoms): 53 to 91 s each on 4 vCPUs (AMD EPYC).", "r²SCAN+rVV10 single points in our DFT code with a vacancy on each distinct site, and relaxations with steps from PET-MAD, 9 runs (93 to 95 atoms): 290 to 2,561 s each on 4 vCPUs (AMD EPYC).", "r²SCAN+rVV10 relaxations and responses to fields and strains, for 3 phases, in our DFT code (93 atoms): 193 s on one H100.", "the phases relaxed again in r²SCAN, in our DFT code, with steps from PET-MAD (93 atoms): 485 s on 4 vCPUs (AMD EPYC).", "r²SCAN relaxations and responses to fields and strains, for 3 phases, in our DFT code (93 atoms): 94 s on one H200.", "the phases relaxed again in PBEsol, in our DFT code, with steps from PET-MAD (93 atoms): 343 s on 4 vCPUs (AMD EPYC).", "PBEsol relaxations and responses to fields and strains, for 3 phases, in our DFT code (93 atoms): 84 s on one H100.", "the phases relaxed again in LDA, in our DFT code, with steps from PET-MAD (93 atoms): 380 s on 4 vCPUs (AMD EPYC).", "LDA relaxations and responses to fields and strains, for 3 phases, in our DFT code (93 atoms): 74 s on one H200.", "HSE06 relaxations and responses to fields and strains, for 3 phases, in our DFT code (93 atoms): 387 s on one H200."]}